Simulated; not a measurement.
{"formula": "InF3", "space_group": "R-3c", "property": "point defect", "of": {"defect": "Zr on In's site"}, "method": {"name": "r²SCAN supercell at one k-point, searched from several starting structures in PBEsol, corrected for its size, and set against HSE06's band edges", "program": "VASP 6.6.1, with our DFT code for the band edges and the permittivity, and pydefect 0.10.1 for the correction"}, "notes": ["Charges from +1 to −1 were calculated, in a supercell of 64 atoms whose images lie 10.6 Å apart. There, at one mean-value k-point, away from Γ, VASP relaxed nine defect structures with PBEsol, and then, with r²SCAN, the best at each charge that the defect held. A relaxation stops, often at its first step in the second functional, once it is predicted to gain under 4 meV more in the first or 8 meV in the second, and that gain is counted. One that runs out of steps may have up to 50 meV left. The size correction (after Kumagai and Oba) uses a static permittivity of 5.8 to 6.5 by axis.", "The remaining notes are on the crystal's structure and ground state.", "The gap of a halide in r²SCAN is typically 25 to 35% too narrow, by our tests."], "caution": "Some of these results are doubtful; see the notes after them.", "values": {"host_band_gap_eV": 6.45, "stable_charges": [1, 0], "further_charges_may_be_stable": true, "transition_levels": [{"charges": "+1/0", "above_valence_band_eV": null, "below_conduction_band_eV": null}], "formation_energy_with_fermi_level_at_valence_band_top_eV": {"+1": -5.38, "0": null}, "formation_energy_with_fermi_level_in_mid_gap_eV": -2.15, "growth_for_these_energies": {"favours_the_defect": "most", "chemical_potentials_from_elements_at_0_K_eV": {"Zr": -5.37, "In": -0.05}, "in_equilibrium_with": ["solid InF₂ from Alexandria", "solid InZr₃F₁₅ from the Materials Project"]}, "unpaired_electrons": {"+1": 0, "0": 1}}, "structure": {"cell": {"a": 5.294, "c": 14.604}, "sites": [["In", "6b", 0, 0, 0], ["F", "18e", 0.3667, 0, 0.25]], "relaxed_in": "r²SCAN", "starting_structure": "a measured one from the Crystallography Open Database"}, "ground_state": {"method": "r²SCAN", "program": "our DFT code", "energy_above_hull_meV_per_atom": 0, "magnetic_order": "none"}, "notes_on_the_results": {"notes": ["Aligned by the mean electrostatic potential, HSE06's valence-band top lies 0.97 eV below r²SCAN's, and its conduction-band bottom 0.35 eV above r²SCAN's, whose gap is 5.13 eV with the supercell's settings. Unless it is said below, a deep level stays put while those edges move, so its depth changes by that edge's shift.", "It isn't known whether the defect can turn negative.", "At a charge of +1, it has 6 F at 2.02 Å, where In had 6 F at 2.08 Å. At a charge of 0 the defect has the localised electron. 45% of its orbital is on one In. The In's 6 bonds to F, of 2.07 to 2.14 Å, lengthen by between 0.10 and 0.20 Å.", "The following capture's numbers are only for information, and aren't settled, since the energy of one of its two charges isn't. At a charge of 0 the defect can capture a hole from the valence-band top, which frees 6.18 eV. The atoms then move, by 2.2 amu^½ Å in mass-weighted distance, and give 1.19 eV to phonons, so the emission peaks at 5.00 eV. Of that relaxation, 0.47 eV is the correction for the cell's size, mostly for the ions' polarisation beyond it. The motion and its forces are only those within the cell. By the forces that set off that motion, the phonons' mean energy is 55 meV, and so the Huang–Rhys factor is 22. That makes the band 0.60 eV wide at half its height in the cold, and 0.68 eV at 300 K. The two states' parabolas cross 5.3 eV up, which is the classical barrier to capture without light. Any error in HSE06's gap passes into these energies.", "Where Zr has a partly filled d or f shell, its levels are less sure, since r²SCAN misplaces such a shell. At a charge of −1 the extra electrons spread widely from each of the search's usual starting structures that settled in PBEsol, whose conduction band lies too low. So three distorted starting structures were relaxed again at a k-point where that band lies 0.56 eV higher. None gave a settled structure with those electrons localised in the gap. A DX centre isn't ruled out.", "At a charge of 0 the electron is loosely trapped. In our tests such ones came out up to 1.1 eV deeper than in HSE06, so that charge's energy and levels aren't settled.", "These numbers aren't settled, and are only for information. With the Fermi level at the valence-band top, the formation energy came out at 0.81 eV at a charge of 0. A localised carrier's energy is from an orbital of the distorted cell without it, and moves with its band edge from r²SCAN to HSE06. Counted from the valence-band top, the runs put the level (+1/0) at 6.18 eV.", "F₂ is taken as no richer than at 1000 K and 1 bar, and all else is at 0 K. With the Fermi level less than 5.38 eV above the valence-band top its energy is below zero, so it would form until it had pushed the Fermi level back.", "Only the nearest neighbours are listed, so longer bonds may be left out. HSE06 often makes so wide a gap too narrow, by a few tenths of an eV or, in the widest, by over 2 eV, so levels may lie further from one edge or both than is given, and one just inside the true gap may be missed. The edges' error also passes into the formation energies of charged states, and of those with a shallow or localised carrier."], "on_the_method": {"known_error": "Twenty donors' levels were 0.15 eV from measured ones on average, but the seven deeper than 0.1 eV were 0.4 off and the worst 1.4; formation energies were 0.5 eV off for Schottky and Frenkel pairs, nearly all in halides, and a like calculation of neutral oxygen vacancies was 0.8 eV off."}}, "run_times": {"this_property": ["Our DFT code, r²SCAN single point (8 atoms, 108 k-points): 9 s on 4 vCPUs (Intel Xeon Platinum 8375C).", "Our DFT code, HSE06 single point with band energies (8 atoms, 50 k-points, bands at 2 k-points): 12 s on 16 vCPUs (AMD EPYC).", "Our DFT code, r²SCAN single point with band energies (8 atoms, 196 k-points, bands at 4 k-points): 7 s on 4 vCPUs (AMD EPYC).", "Our DFT code, r²SCAN DFPT Γ-point phonons, permittivity and Born charges with their ground state (8 atoms, 108 k-points, further k-points of its own for the field's response): 16 s on 16 vCPUs (AMD EPYC).", "pydefect, finite-size charge corrections, 12 runs: 2 to 3 s each on 4 vCPUs (AMD EPYC), summing to 35 s.", "Its runs, timed or not, include those on the perfect crystal, and any on an element, but not those behind its hull of competing phases."]}}